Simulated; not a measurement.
{"formula": "C2H9GaN2", "space_group": "Cc", "property": "spin–orbit splittings at the band edges", "method": {"name": "r²SCAN with spin–orbit coupling", "program": "dft", "known_error": "In our tests on 11 semiconductors with no atom heavier than tellurium, r²SCAN's split-off energies were typically 5% under the measured ones (in Carrier and Wei, arXiv:cond-mat/0403409), while its gaps are usually too narrow, and its spin splittings have had only one test against measurement (Sakano et al., arXiv:1205.3005)."}, "notes": ["The bands, and so the gap, were made self-consistent with spin–orbit coupling, with no atom moved.", "Coordinates of k are in the reciprocal axes of the conventional cell.", "The remaining notes are on the crystal's structure and ground state.", "In a crystal of molecules, the gap in r²SCAN+rVV10 was typically 35 to 45% narrower than by G₀W₀ in our tests."], "structure": {"cell": {"a": 6.629, "b": 19.322, "c": 7.83, "beta": 94.22}, "sites": [["N", "4a", 0, 0.0183, 0], ["N", "4a", 0.0467, 0.0398, 0.3926], ["N", "4a", 0.1616, 0.174, 0.4826], ["N", "4a", 0.1937, 0.2295, 0.3644], ["H", "4a", 0.032, 0.0238, 0.2661], ["H", "4a", 0.077, 0.3277, 0.3046], ["H", "4a", 0.0747, 0.3059, 0.5261], ["H", "4a", 0.103, 0.119, 0.0499], ["H", "4a", 0.1126, 0.093, 0.8315], ["H", "4a", 0.1832, 0.193, 0.6054], ["H", "4a", 0.1906, 0.4959, 0.9957], ["H", "4a", 0.2911, 0.06, 0.9928], ["H", "4a", 0.2564, 0.4168, 0.5393], ["H", "4a", 0.2567, 0.4489, 0.3254], ["H", "4a", 0.2747, 0.3766, 0.0914], ["H", "4a", 0.3074, 0.3437, 0.7547], ["H", "4a", 0.393, 0.0592, 0.6348], ["H", "4a", 0.4213, 0.2974, 0.3054], ["H", "4a", 0.398, 0.2329, 0.8723], ["H", "4a", 0.4429, 0.0889, 0.2969], ["H", "4a", 0.4388, 0.2709, 0.5242], ["H", "4a", 0.5048, 0.2123, 0.3606], ["Ga", "4a", 0.315, 0.085, 0.4542], ["Ga", "4a", 0.3939, 0.3731, 0.9288], ["C", "4a", 0.0534, 0.2857, 0.3942], ["C", "4a", 0.1339, 0.0758, 0.9658], ["C", "4a", 0.2889, 0.4618, 0.4616], ["C", "4a", 0.4017, 0.2538, 0.3911]], "relaxed_in": "r²SCAN+rVV10", "starting_structure": "a measured one from the Crystallography Open Database"}, "values": {"r²SCAN_gap_without_the_coupling_eV": 4.32, "r²SCAN_gap_with_the_coupling_eV": 4.32, "valence_top_at": "Γ", "conduction_bottom_at": "near k = (0.19, 0.56, 0)", "valence_spin_splitting_meV": 0, "valence_spin_splitting_coefficient_α_eV_Å": "under 0.05", "conduction_spin_splitting_meV": 2}, "ground_state": {"method": "r²SCAN+rVV10", "program": "dft", "energy_above_hull_meV_per_atom": 270, "magnetic_order": "none"}, "notes_on_the_results": {"notes": ["Without the coupling, neither edge is a threefold level that lies clear of the other bands, so no split-off energy is given.", "Spins at the valence edge: the band's two branches lie within 1 meV of each other. Near Γ they have no splitting that is linear in k, or one with a coefficient under 0.05 eV Å.", "Spins at the conduction edge: the band's two branches lie 2.1 meV apart. The edge is a valley away from the k-points at which time reversal makes them meet, so it has no linear coefficient.", "The remaining notes are on the crystal's structure and ground state.", "Its volume ends 8% smaller than in the measured structure from which it began. The calculation leaves out thermal and zero-point expansion."]}, "run_times": {"this_property": ["r²SCAN single point, 2 runs (56 atoms): 12 s (24 k-points) and 17 s (80 k-points) on 16 vCPUs.", "r²SCAN single point with band energies, 3 runs (56 atoms, 24 k-points): from 13 s (bands at 21 k-points) to 23 s (bands at 65 k-points) on 16 vCPUs, summing to 52 s.", "r²SCAN+SOC single point with band energies (56 atoms, 24 k-points, with a search for the band edges over many further k-points): 68 s on 16 vCPUs (AMD EPYC).", "Together these used 40 vCPU-minutes."]}}